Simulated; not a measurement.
{"formula": "Sr2GeS4", "space_group": "P2_1/m", "property": "infrared spectrum", "method": {"name": "r²SCAN+rVV10, from the harmonic vibrations at Γ and the Born charges, with the response to a field in r²SCAN", "program": "dft", "known_error": "In our tests of r²SCAN on 200 measured infrared and Raman lines of 41 crystals, half of the frequencies were within 1.6% and nine in ten within 7%, soft ones worst, but no intensity was compared with a measurement."}, "notes": ["By symmetry, the optical modes are 13Ag + 8Bg, seen in Raman spectra alone; and 7Au + 11Bu, seen in infrared spectra alone.", "The remaining notes are on the crystal's structure and ground state.", "The gap in r²SCAN+rVV10 is typically 20 to 30% too narrow, by our tests."], "caution": "Some of these results are doubtful; see the notes after them.", "structure": {"cell": {"a": 6.69, "b": 6.666, "c": 8.205, "beta": 108.2}, "sites": [["Sr", "2e", 0.2214, 0.25, 0.0534], ["Sr", "2e", 0.267, 0.25, 0.5676], ["Ge", "2e", 0.7745, 0.25, 0.2003], ["S", "2e", 0.5814, 0.25, 0.375], ["S", "2e", 0.5991, 0.25, 0.9236], ["S", "4f", 0.0048, 0.0048, 0.7396]], "relaxed_in": "r²SCAN+rVV10", "starting_structure": "a calculated one from the Materials Project"}, "values": {"infrared_active_lines": 18, "strongest_line_cm-1": null, "as_calculated_for_the_unstable_structure": {"strongest_line_cm-1": 394, "its_intensity_km_per_mol": 345, "total_intensity_km_per_mol": 2123, "highest_polar_longitudinal_frequency_cm-1": 438, "lines": [{"frequency_cm-1": -43, "symmetry": "Au (∥ b)", "relative_intensity": 48, "raman_active": false, "kinetic_energy": "S 66%, Sr 30%"}, {"frequency_cm-1": 134, "symmetry": "Bu (⊥ b)", "relative_intensity": 28, "raman_active": false, "kinetic_energy": "Sr 49%, S 44%"}, {"frequency_cm-1": 144, "symmetry": "Bu (⊥ b)", "relative_intensity": 52, "raman_active": false, "kinetic_energy": "Sr 64%, S 19%, Ge 17%"}, {"frequency_cm-1": 191, "symmetry": "Au (∥ b)", "relative_intensity": 49, "raman_active": false, "kinetic_energy": "S 88%"}, {"frequency_cm-1": 235, "symmetry": "Bu (⊥ b)", "relative_intensity": 38, "raman_active": false, "kinetic_energy": "S 77%", "motion": "bends GeS₄ groups"}, {"frequency_cm-1": 265, "symmetry": "Bu (⊥ b)", "relative_intensity": 39, "raman_active": false, "kinetic_energy": "S 83%", "motion": "bends GeS₄ groups"}, {"frequency_cm-1": 381, "symmetry": "Bu (⊥ b)", "relative_intensity": 54, "raman_active": false, "kinetic_energy": "S 91%", "motion": "stretches Ge–S"}, {"frequency_cm-1": 392, "symmetry": "Au (∥ b)", "relative_intensity": 73, "raman_active": false, "kinetic_energy": "S 67%, Ge 33%", "motion": "stretches Ge–S antisymmetrically"}, {"frequency_cm-1": 394, "symmetry": "Bu (⊥ b)", "relative_intensity": 100, "raman_active": false, "kinetic_energy": "S 71%, Ge 28%", "motion": "stretches Ge–S antisymmetrically"}, {"frequency_cm-1": 419, "symmetry": "Bu (⊥ b)", "relative_intensity": 50, "raman_active": false, "kinetic_energy": "S 72%, Ge 28%", "motion": "stretches Ge–S antisymmetrically"}], "all_absorbing_lines_cm-1": [-43, 48, 92, 95, 134, 139, 143, 144, 163, 173, 191, 202, 235, 265, 381, 392, 394, 419], "their_relative_intensities": [48, 0, 9, 0, 28, 24, 2, 52, 20, 3, 49, 26, 38, 39, 54, 73, 100, 50]}}, "ground_state": {"method": "r²SCAN+rVV10", "program": "dft", "energy_above_hull_meV_per_atom": 0, "magnetic_order": "none"}, "notes_on_the_results": {"notes": ["No line or strength counts as a value, since the structure is unstable.", "The Born charges, as means over directions and each element's atoms, are 2.55 for Sr, 2.54 for Ge and −1.91 for S.", "An imaginary frequency means that in r²SCAN+rVV10 the crystal would distort along that vibration. Moving the atoms along the vibration at 43i cm⁻¹ would lower the space group to P2_1.", "The lines are at their harmonic, transverse frequencies, and a negative one is imaginary. Stability away from Γ wasn't calculated. Only some are described one by one, mostly the strongest. Intensities are areas, averaged over directions and for a mole of the formula as it's written. A relative one has the largest as 100. Brackets give the direction of the field that is absorbed. Only the main shares of the kinetic energy are given. A line with no motion named may still stretch bonds."]}, "run_times": {"this_property": ["r²SCAN+rVV10 finite-difference Γ-point phonons with their ground state (14 atoms, 48 k-points): 8.3 min on 16 vCPUs (AMD EPYC).", "r²SCAN DFPT permittivity and Born charges with their ground state (14 atoms, 48 k-points, 64-point k-mesh for the field's response in a reduced basis): 97 s on 16 vCPUs (AMD EPYC).", "Together these used 2.7 vCPU-hours."]}}